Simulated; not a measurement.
{"material": "amorphous Ag₁₈Te₇₁Se₁₁", "family": "selector and phase-change alloys", "design": {"base": "Te", "second": "Se", "second_percent": 11, "third": "Ag", "third_percent": 18, "fourth": null, "fourth_percent": 0}, "nominal_atomic_percent": {"Ag": 18.0, "Se": 11.0, "Te": 71.0}, "method": "The learned potential PET-MAD-S 1.6 cooled 6 melts of about 100 atoms (starting temperature 900 K) at 6.7 to 7 K/ps, under 1 GPa and with its pressure corrected to DFT's, to 45% of their starting temperature, and then to 300 K in a few ps. r²SCAN+rVV10 then relaxed each glass's atoms and volume at 0 K. The melts were cooled under a load, which was chosen to bring six trial glasses near their measured densities. So fast a quench leaves more disorder than a real glass has, and the composition may really crystallise or unmix. VASP then calculated the cells in r²SCAN+rVV10 at one k-point, without spin. A cell counts as relaxed if no force is over 0.15 eV/Å. A learned potential proposes how the ions follow a strain or a field, and directions in which it slides are pinned. That can leave one cell's modulus a fifth too high. The moduli are Voigt's averages, an upper bound. Neighbours are counted within 0.4 Å of the sum of their covalent radii but not across four-membered rings, and their means are over the atoms. The mean bond length averages each kind of bond's median. The formation energy is from the elements' crystals and molecules, whose runs had their own cutoff and k-meshes, with no correction. The electrons' responses are plain r²SCAN's. The spectrum is of independent electrons on a finer mesh, with the empty bands raised by HSE06's shift. Tauc's line is fitted where α is 100,000 to 400,000 per cm. The index is at 1550 nm, from that spectrum alone. The index leaves out the defects' absorption, below the Tauc gap or under 0.25 eV in r²SCAN. A nearly gapless cell's index can be a fifth from the others'.", "check_against_measurements": {"summary": "Against measurements on chalcogenide films and glasses, this method's mean error, and its root-mean-square error in a change, were: density 3% low and 4% (32 cases, and 1 with no value); Young's modulus 14% low and 20% (32 cases); index 7% high and 11% (18 cases); dielectric constant κ 4% high and 24% (8 cases, and 2 with no value); Tauc gap 22% low and 29% (27 cases). Over amorphous materials of all sorts, they were 1% high and 2% for 50 bond lengths, and 1% high and 13% for 53 coordination numbers. Between like materials the Tauc gap did no better than predicting no change. There were too few cases to judge dielectric constant κ. No formation energy or thermal conductivity was compared.", "properties": {"density": {"bar": "met", "least_change_taken_as_resolved": "10%"}, "Young's modulus": {"bar": "missed, with an error in a change of 20%, against a bar of 13% and 44% for predicting no change", "least_change_taken_as_resolved": "22%"}, "refractive index": {"bar": "missed, with an error in a change of 11%, against a bar of 3.5% and 22% for predicting no change", "least_change_taken_as_resolved": "13%"}, "mean bond length": {"bar": "missed, with an error in a change of 2.7% among films, against a bar of 2% and 22% for predicting no change", "least_change_taken_as_resolved": "4%"}, "mean coordination number": {"bar": "missed, with an error in a change of 13% (15% among films), against a bar of 10% and 69% for predicting no change", "least_change_taken_as_resolved": "17%"}}, "failed": {"Tauc gap, between like materials": "an error in a change of 29%, against a bar of 9% and 24% for predicting no change"}}, "density_g_per_cm3": {"mean": 6.345, "standard_error": 0.01, "cells": 6}, "youngs_modulus_gpa": {"mean": 27.367, "standard_error": 0.767, "cells": 6}, "refractive_index": {"mean": 5.203, "standard_error": 0.089, "cells": 4}, "mean_coordination": {"mean": 3.363, "standard_error": 0.039, "cells": 6}, "mean_bond_length_angstrom": {"mean": 2.846, "standard_error": 0.006, "cells": 6}, "formation_energy_ev_per_atom": {"mean": 0.068, "standard_error": 0.002, "cells": 6}, "reuss_lower_bound_on_youngs_modulus_gpa": 25.663, "neighbours": {"Ag": {"Ag": {"number": 0.5, "median_distance_angstrom": 3.055}, "Se": {"number": 0.574, "median_distance_angstrom": 2.709}, "Te": {"number": 3.87, "median_distance_angstrom": 2.862}}, "Se": {"Ag": {"number": 0.939, "median_distance_angstrom": 2.709}, "Se": {"number": 0.182, "median_distance_angstrom": 2.364}, "Te": {"number": 1.545, "median_distance_angstrom": 2.647}}, "Te": {"Ag": {"number": 0.981, "median_distance_angstrom": 2.862}, "Se": {"number": 0.239, "median_distance_angstrom": 2.647}, "Te": {"number": 1.85, "median_distance_angstrom": 2.896}}}, "notes_on_the_results": {"remarks": ["Cell 1 gave no response to a field. Its gap in r²SCAN is under 0.25 eV, which is too narrow for a finite field.", "Cell 2 gave no response to a field. Its gap in r²SCAN is under 0.25 eV, which is too narrow for a finite field.", "Cell 3 gave no response to a field. Its gap in r²SCAN is under 0.25 eV, which is too narrow for a finite field.", "Cell 4 gave no response to a field. Its gap in r²SCAN is under 0.25 eV, which is too narrow for a finite field.", "HSE06's highest filled and lowest empty levels at Γ, which may be a defect's, lie 0.39, 0.28, 0.30, 0.22 eV apart in the cells. It puts the six levels on each side of the gap 0.20 eV further apart, on average, than r²SCAN does.", "No Tauc gap is given, since the fitted line ends below the cells' lowest transitions.", "The cells' own indices are 5.413, 5.106, 5.270, 5.032, and those cells' mean density is 6.342 g/cm³.", "These cells' mean spectrum absorbs at the index's wavelength (α is about 100,000 cm⁻¹), so that figure is the real part."]}, "run_times": ["melt and quench on the learned potential PET-MAD-S 1.6 (with VASP's single points, to correct its pressure), 6 runs (100 atoms): 4,589 to 6,409 s each on 4 vCPUs (AMD EPYC).", "r²SCAN+rVV10 relaxation in VASP, 6 runs (100 atoms): 1,161 to 2,376 s each on 16 vCPUs (AMD EPYC, Intel Xeon).", "a step, with no result, 4 runs: 88 to 155 s each on 16 vCPUs (AMD EPYC, Intel Xeon).", "r²SCAN+rVV10 elastic constants in VASP, 6 runs (100 atoms): 1,270 to 2,158 s each on 16 vCPUs (AMD EPYC).", "HSE06 levels in VASP, 4 runs (100 atoms): 291 to 423 s each on 16 vCPUs (AMD EPYC, Intel Xeon).", "r²SCAN optical spectrum in VASP, 4 runs (100 atoms): 694 to 1,023 s each on 16 vCPUs (AMD EPYC)."]}